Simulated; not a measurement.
{"formula": "Cu2ZnGeTe4", "space_group": "I-4", "property": "point defect", "of": {"defect": "Zn vacancy"}, "method": {"name": "r²SCAN+rVV10 supercell at one k-point, searched from several starting structures in PBEsol, corrected for its size, and set against HSE06's band edges", "program": "VASP 6.6.1, with our DFT code for the band edges and the permittivity, and pydefect 0.10.1 for the correction", "known_error": "This sort of defect wasn't checked systematically, but donors' levels deeper than 0.1 eV were 0.4 eV from measured ones on average, and anion vacancies' 0.6 eV; formation energies were 0.5 eV off for Schottky and Frenkel pairs, nearly all in halides, and a like calculation of neutral oxygen vacancies was 0.8 eV off; those tests had no host whose gap r²SCAN closes."}, "notes": ["At a charge of 0 or above, the vacancy's holes can bond the anions around it in many ways. So further starting structures brought those anions together, or moved one towards the empty site. The most promising new structures, if any, were also relaxed in r²SCAN+rVV10, and count where it finds them clearly lower. A still lower one isn't ruled out.", "The remaining notes are on the crystal's structure and ground state.", "r²SCAN+rVV10 puts Cu's and Ag's filled d levels too high, so such a compound's gap is typically 0.6 to 1.1 eV too narrow, and can close."], "caution": "Some of these results are doubtful; see the notes after them.", "values": {"host_band_gap_eV": 0.55, "stable_charges": [0, -1, -2], "transition_levels": [{"charges": "0/-1", "above_valence_band_eV": 0.02, "below_conduction_band_eV": 0.53, "kind": "shallow acceptor"}, {"charges": "-1/-2", "above_valence_band_eV": 0.08, "below_conduction_band_eV": 0.46, "kind": "shallow acceptor"}], "formation_energy_with_fermi_level_at_valence_band_top_eV": {"0": 0.96, "-1": 0.98, "-2": 1.07}, "formation_energy_with_fermi_level_in_mid_gap_eV": 0.52, "growth_for_these_energies": {"favours_the_defect": "most", "chemical_potentials_from_elements_at_0_K_eV": {"Zn": -1.07}, "in_equilibrium_with": ["the phases into which the crystal would decompose, in its place", "elemental Te", "solid ZnTe from the Materials Project"]}, "opposite_growth": {"chemical_potentials_from_elements_at_0_K_eV": {"Zn": -0.93}, "in_equilibrium_with": ["the phases into which the crystal would decompose, in its place", "elemental Ge", "solid GeTe from Alexandria", "solid ZnTe from the Materials Project"], "adds_to_formation_energy_eV": 0.14}}, "structure": {"cell": {"a": 5.991, "c": 11.923}, "sites": [["Cu", "2a", 0, 0, 0], ["Cu", "2c", 0, 0.5, 0.25], ["Zn", "2b", 0, 0, 0.5], ["Ge", "2d", 0, 0.5, 0.75], ["Te", "8g", 0.239, 0.2491, 0.1236]], "relaxed_in": "r²SCAN+rVV10", "starting_structure": "a calculated one from the Materials Project"}, "ground_state": {"method": "r²SCAN+rVV10", "program": "our DFT code", "energy_above_hull_meV_per_atom": 11, "magnetic_order": "none"}, "notes_on_the_results": {"notes": ["Charges from +2 to −2 were calculated, in a supercell of 48 atoms whose images lie 11.2 Å apart. There, at one mean-value k-point, away from Γ, VASP relaxed ten defect structures with PBEsol, and then, with r²SCAN+rVV10, the best at each charge that the defect held. A relaxation stops, often at its first step in the second functional, once it is predicted to gain under 4 meV more in the first or 8 meV in the second, and that gain is counted. One that runs out of steps may have up to 50 meV left. The size correction (after Kumagai and Oba) uses a static permittivity of 14.5 to 14.8 by axis, from our DFT code's perturbation theory with r²SCAN. That functional gives this crystal a direct gap of only 0.22 eV, so the permittivity is a rough one, from a coarse k-mesh that avoids the points of high symmetry.", "Aligned by the mean electrostatic potential, HSE06's valence-band top lies 0.38 eV below r²SCAN+rVV10's, and its conduction-band bottom 0.12 eV above r²SCAN+rVV10's, whose gap is 0.05 eV with the supercell's settings. Since its bands meet or nearly do, r²SCAN+rVV10's edges needn't be the same states as HSE06's, so whatever rests on them is rough. Spin–orbit coupling is left out, and may narrow that gap by up to a few tenths of an eV. Unless it is said below, a deep level stays put while those edges move, so its depth changes by that edge's shift.", "The level (0/−1) is shallow: no deeper state of its hole was found by a search that began in PBEsol, and a hydrogen-like model with a calculated band mass of 0.33 free-electron masses binds it by roughly 0.021 eV. The level (−1/−2) is shallow: no deeper state of its hole was found by a search that began in PBEsol, and a hydrogen-like model with a calculated band mass of 0.33 free-electron masses binds it by roughly 0.084 eV.", "At a charge of −2, its 4 nearest Te (at first 2.62 Å away) move about 0.25 Å inwards.", "These energies put the crystal 11 meV per atom above its competing phases of other formulas, which is within the functional's error, so it is taken as level with them, which narrows the chemical potentials' range or fixes them.", "With the Fermi level less than 0.01 eV below the conduction-band bottom its energy is below zero, so it would form until it had pushed the Fermi level back.", "With so narrow a gap in r²SCAN the bands are far from parabolic, so the band mass is rough, and so is a shallow level's depth."]}, "run_times": {"this_property": ["Our DFT code, r²SCAN single point, 2 runs (8 atoms): 10 s (4×4×4 k-mesh) and 24 s (432 k-points) on 4 vCPUs (AMD EPYC).", "Our DFT code, r²SCAN single point with band energies (8 atoms, 200 k-points, bands at 162 k-points): 18 s on 16 vCPUs (AMD EPYC).", "Our DFT code, r²SCAN single point with band energies, 3 runs (8 atoms): from 11 s (5×5×5 k-mesh, bands at 4 k-points) to 15 s (200 k-points, bands at 3 k-points) on 4 vCPUs (AMD EPYC), summing to 41 s.", "Our DFT code, HSE06 single point with band energies, 2 runs (8 atoms, 75 k-points, bands at 3 k-points): 68 to 72 s each on 16 vCPUs (AMD EPYC).", "Our DFT code, HSE06 single point (8 atoms, 75 k-points): 43 s on 16 vCPUs (AMD EPYC).", "Our DFT code, r²SCAN DFPT permittivity and Born charges with their ground state (8 atoms, 4×4×4 k-mesh): 3.2 min on 16 vCPUs (AMD EPYC).", "Our DFT code, r²SCAN DFPT Γ-point phonons with their ground state (8 atoms, 4×4×4 k-mesh): 11 min on 16 vCPUs (AMD EPYC).", "pydefect, finite-size charge corrections, 5 runs: 2 to 3 s each on 4 vCPUs (AMD EPYC), summing to 12 s.", "Its runs, timed or not, include those on the perfect crystal, and any on an element, but not those behind its hull of competing phases."]}}